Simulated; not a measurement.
{"formula": "Na2Nb3F9", "space_group": "C2/m", "property": "effective masses", "method": {"name": "r²SCAN without spin–orbit coupling or phonons, as the bare bands' conductivity masses, averaged over each edge's carriers at 300 K", "program": "The DFT code and BoltzTraP2 26.3.1"}, "notes": ["A carrier's mass is the harmonic mean over directions.", "The distance to the next band is the least at one k-point, among the states within 0.1 eV of the edge.", "A density-of-states mass gives the effective density of states at 300 K, and can lie under the conductivity mass where a band isn't parabolic.", "Values are capped at 50 mₑ. A heavier mass is only rough, and the interpolation's noise can make it far too light.", "The remaining notes are on the crystal's structure and ground state.", "The gap of a halide in r²SCAN is typically 25 to 35% too narrow, by our tests."], "caution": "Some of these results are doubtful; see the notes after them.", "values": {"electron_mass_mₑ": "over 50", "electron_masses_by_direction_mₑ": {"at 7° from a": "over 50", "at 7° from the normal to the ab plane": "over 50", "along b": "over 50"}, "electron_density_of_states_mass_mₑ": 30, "effective_density_of_conduction_states_at_300_K_per_cm3": 4.1e+21, "conduction_bottom_at": "Γ", "distance_to_the_next_conduction_band_eV": 0.03, "hole_mass_mₑ": "over 50", "hole_masses_by_direction_mₑ": {"along b": 38, "at 3° from [10−1]": "over 50", "at 2° from [101]": "over 50"}, "hole_density_of_states_mass_mₑ": 15, "effective_density_of_valence_states_at_300_K_per_cm3": 1.4e+21, "valence_top_at": "Γ", "distance_to_the_next_valence_band_eV": 0.88}, "structure": {"cell": {"a": 8.434, "b": 13.639, "c": 8.345, "beta": 120.1}, "sites": [["Na", "8j", 0.1572, 0.1464, 0.3385], ["Nb", "4i", 0.3152, 0, 0.0777], ["Nb", "8j", 0.1355, 0.3996, 0.1819], ["F", "4g", 0, 0.2828, 0], ["F", "4i", 0.156, 0, 0.2052], ["F", "4i", 0.2127, 0, 0.6004], ["F", "8j", 0.0513, 0.3898, 0.7227], ["F", "8j", 0.1559, 0.1103, 0.8862], ["F", "8j", 0.2129, 0.204, 0.6208]], "relaxed_in": "r²SCAN", "starting_structure": "a calculated one from the Alexandria database"}, "ground_state": {"method": "r²SCAN", "program": "dft", "energy_above_hull_meV_per_atom": 14, "magnetic_order": "none"}, "notes_on_the_results": {"notes": ["Electrons, whose edge lies at Γ: 110 mₑ at 7° from a, 420 at 7° from the normal to the ab plane and 1200 along b, with a harmonic mean of 240. Their density-of-states mass, with all bands and valleys, is 30.0 mₑ. At the edge's own wavevector, the next band lies 0.04 eV higher. Among the states within 0.1 eV of the edge, that vertical distance falls to about 0.03 eV.", "Holes, whose edge lies at Γ: 37.9 mₑ along b, 60 at 3° from [10−1] and 110 at 2° from [101], with a harmonic mean of 58. Their density-of-states mass, with all bands and valleys, is 14.9 mₑ. At the edge's own wavevector, the next band lies 0.94 eV lower. Among the states within 0.1 eV of the edge, that vertical distance falls to about 0.88 eV."], "on_the_method": {"known_error": "We have no test on bands as narrow as its electrons' and holes', whose masses depend strongly on the functional, and whose real carriers often hop as small polarons."}}, "run_times": {"this_property": ["r²SCAN single point with band energies, 4 runs (28 atoms, 3×3×3 k-mesh): from 14 s (bands at 28 k-points) to 55 s (bands at 320 k-points) on 16 vCPUs (Intel Xeon), summing to 2.3 min.", "BoltzTraP2, band interpolation and Boltzmann transport (28 atoms, 9 bands, 39 irreducible k-points): 4 s on 4 vCPUs (AMD EPYC).", "Together these used 37 vCPU-minutes."]}}